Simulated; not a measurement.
{"formula": "C12H10N2O4SZn", "space_group": "C2/c", "property": "surface energy and band edges", "of": {"face": "(0 1 0)", "termination": "2 O, with S at 0.79 Å, 2 O at 1.68 Å, half a plane of H at 2.05 Å, Zn at 2.55 Å, C2H2 at 3.04 Å, C2N2 at 3.61 Å and C4H2 at 4.81 Å beneath it as cut"}, "method": {"name": "r²SCAN+rVV10 on a slab, with HSE06 for the band edges that are marked so", "program": "dft", "known_error": "In our tests on ten faces, ionisation energies were on average 0.4 eV off in HSE06 and 0.8 in r²SCAN, and up to 1.1 and 1.7 too low (MgO), and seven faces' affinities 0.3 and 0.4 eV off on average, and up to 0.9 and 1.2; the surface energy is untested."}, "notes": ["The band edges are the crystal's own, and leave out the face's states in the gap.", "Layers, chains or molecules can stay where the learned potential left them, with forces under the limit, so the outer atoms' moves are unsure.", "The cut isn't flat, but goes round some atoms.", "The cut breaks no bond between nearest neighbours.", "The slab is bare and stoichiometric. A learned potential (PET-OMat) chose its cut and starting positions, from which r²SCAN+rVV10 relaxed it, with its middle held. A reconstruction may have been missed.", "The remaining notes are on the crystal's structure and ground state.", "The gap in r²SCAN+rVV10 is typically 20 to 30% too narrow, by our tests."], "values": {"surface_energy_J_per_m2": 0.44, "cleavage_energy_meV_per_A2": 54.6, "ionisation_energy_eV": 8.67, "electron_affinity_eV": 6.16, "ionisation_energy_hse06_eV": 9.14, "electron_affinity_hse06_eV": 5.98, "gap_at_face_eV": 0.59, "filled_surface_states_above_valence_top_eV": 1.92, "tensile_surface_stress_averaged_over_directions_N_per_m": -0.3, "outer_atoms_move_out_from_slab_middle_A": {"O": -0.29}}, "structure": {"cell": {"a": 4.86, "b": 15.242, "c": 16.127, "beta": 95.12}, "sites": [["N", "8f", 0.1329, 0.1046, 0.1571], ["H", "8f", -0.0008, 0.2122, 0.8627], ["H", "8f", 0.0831, 0.0006, 0.0754], ["H", "8f", 0.1285, 0.433, 0.0291], ["H", "8f", 0.1729, 0.3197, 0.4325], ["H", "8f", 0.2025, 0.2162, 0.2299], ["Zn", "4e", 0, 0.0336, 0.25], ["C", "8f", 0.0257, 0.3188, 0.9532], ["C", "8f", 0.0858, 0.2757, 0.8802], ["C", "8f", 0.1593, 0.3989, 0.9716], ["C", "8f", 0.167, 0.2848, 0.4911], ["C", "8f", 0.177, 0.0648, 0.0851], ["C", "8f", 0.2543, 0.3159, 0.8275], ["O", "8f", 0.183, 0.3662, 0.3074], ["O", "8f", 0.1712, 0.4767, 0.1988], ["S", "4e", 0, 0.4179, 0.25]], "relaxed_in": "r²SCAN+rVV10", "starting_structure": "a measured one from the Crystallography Open Database", "slab": {"atoms": 180, "thickness_A": 22.9, "surface_cell": {"a": 4.86, "b": 16.13, "gamma": 84.9}}}, "ground_state": {"method": "r²SCAN+rVV10", "program": "dft", "energy_above_hull_meV_per_atom": 241, "magnetic_order": "none"}, "run_times": {"this_property": ["The learned potential PET-OMat, first guess at the structure, which DFT may not use (60 atoms): 24 s on 4 vCPUs (AMD EPYC).", "The learned potential PET-OMat, screening and relaxations of candidate slabs, 4 runs: from 8.3 min (at most 128 atoms, 1 face) to 25 min (at most 200 atoms, 7 faces) on 16 vCPUs (AMD EPYC), summing to 57 min.", "r²SCAN+rVV10 relaxation in a fixed cell, 6 runs (cell with vacuum): from 37 s (120 atoms, 4 k-points, 9 steps) to 7.1 min (180 atoms, 5 k-points, 14 steps) on 16 vCPUs (AMD EPYC), summing to 14 min.", "r²SCAN+rVV10 single point, 13 runs: from 12 s (60 atoms, 30 k-points) to 88 s (180 atoms, 12 k-points, cell with vacuum) on 16 vCPUs, summing to 7.8 min.", "r²SCAN+rVV10 single point with band energies, 5 runs: from 6 s (60 atoms, 12 k-points, bands at 1 k-point) to 2.2 min (180 atoms, 12 k-points, bands at 14 k-points, cell with vacuum) on 16 vCPUs (AMD EPYC), summing to 5.9 min.", "HSE06 single point with band energies (60 atoms, 20 k-points, bands at 1 k-point): 27 s on 32 vCPUs (AMD EPYC).", "HSE06 single point, 3 runs (cell with vacuum): from 52 s (60 atoms, 6 k-points) to 3.5 min (120 atoms, 4 k-points) on 16 vCPUs, summing to 6.5 min.", "Together these used 25 vCPU-hours.", "These runs were for 3 cuts of its faces together."]}}